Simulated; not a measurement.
{"formula": "Li2GeWO6", "space_group": "R3", "property": "relaxed structure and formation energy", "method": {"name": "r²SCAN", "program": "dft", "known_error": "On oxides and halides in our tests, it missed measured formation enthalpies by 0.07 eV per atom and volumes by 1% on average. Its competing phases and elements may have used any of our builds. Put on one zero, their energies agreed within 0.13 meV per atom in nine of ten, but about one magnetic run in fifty ended in another state."}, "notes": ["A learned potential took the relaxation's first steps, and DFT finished it. No distortion of lower symmetry was looked for, except any that an order of spins or orbitals brings, so the crystal may be unstable against one.", "The values with spin–orbit coupling rest on a further run, with no atom moved. All the others leave it out.", "The hull is built from a list of measured and predicted phases of these elements, in the same method. Most of those were relaxed by a learned potential and then loosely by DFT, which in a few left the potential's cell as it was.", "In our tests the cohesive energies of 22 transition metals missed by 0.4 eV per atom on average, and a compound carries its elements' errors in proportion.", "A label such as Li1 counts that element's sites, in the structure's order.", "The formation energy is relative to bcc Li, diamond Ge, bcc W and O₂ molecules.", "Our list of phases has no other structure of this formula, so none was compared.", "In a wide-gap oxide of Ti, V, Nb, Ta, Mo or W, the gap in r²SCAN is typically 0 to 15% below the measured edge of absorption, by our tests."], "structure": {"cell": {"a": 5.018, "c": 14.107}, "sites": [["Li", "3a", 0, 0, 0], ["Li", "3a", 0, 0, 0.2817], ["Ge", "3a", 0, 0, 0.4975], ["W", "3a", 0, 0, 0.7958], ["O", "9b", 0.0171, 0.6381, 0.0713], ["O", "9b", 0.0495, 0.3461, 0.5557]], "relaxed_in": "r²SCAN", "before_relaxation": {"source": "a calculated one from the Open Quantum Materials Database", "space_group": "R3", "cell": {"a": 5.025, "c": 13.932}, "sites": [["Li", "3a", 0, 0, 0], ["Li", "3a", 0, 0, 0.2849], ["Ge", "3a", 0, 0, 0.4994], ["W", "3a", 0, 0, 0.7946], ["O", "9b", 0.0188, 0.6422, 0.0693], ["O", "9b", 0.0471, 0.3478, 0.5575]]}}, "values": {"formation_energy_eV_per_atom": -2.165, "energy_above_hull_meV_per_atom": 75, "cohesive_energy_eV_per_atom": 5.37, "band_gap_eV": 3.29, "gap_is_direct": false, "least_direct_gap_eV": 3.31, "density_g_per_cm3": 5.93, "volume_Å3_per_atom": 10.25, "magnetic_order": "none", "formation_energy_with_spin_orbit_eV_per_atom": -2.16, "band_gap_with_spin_orbit_eV": 3.23, "least_direct_gap_with_spin_orbit_eV": 3.25, "dimensions_of_bonding": 3, "is_polar": true, "nearest_neighbours_Å": {"Ge–O": 1.82, "W–O": 1.85, "Li–O": 2.07}, "neighbours": {"Li1": "6 O (3 at 2.11 and 3 at 2.18 Å) [LiO₆ octahedron, angles 74 to 99°]", "Li2": "6 O (3 at 2.07 and 3 at 2.31 Å) [LiO₆ octahedron, uneven bonds, angles 70 to 105°]", "Ge": "6 O (3 at 1.82 and 3 at 2.01 Å)", "W": "6 O (3 at 1.85 and 3 at 2.01 Å) [WO₆ octahedron, angles 80 to 102°]", "O1": "1 W at 1.85 Å, 1 Ge at 2.01 Å and 2 Li at 2.11 and 2.31 Å", "O2": "1 Ge at 1.82 Å, 1 W at 2.01 Å and 2 Li at 2.07 and 2.18 Å"}, "shortest_distances_of_other_pairs_Å": {"Li–W": 2.88, "Ge–W": 2.94, "Li–Li": 2.99, "Li–Ge": 3.04}, "lowest_mixture_of_other_formulas": [{"formula": "Li2WO4", "space_group": "R-3", "share_of_atoms": 0.7, "formation_energy_eV_per_atom": -2.422, "structure_is_from": "the Materials Project"}, {"formula": "GeO2", "space_group": "P4_2/mnm", "share_of_atoms": 0.3, "formation_energy_eV_per_atom": -1.818, "structure_is_from": "the Materials Project"}], "energy_above_that_mixture_meV_per_atom": 75}, "notes_on_the_results": {"notes": ["Through its 6 O, Li1 shares a face with 1 W, edges with 3 Li, and corners with 6 Ge and 3 W. Through its 6 O, Li2 shares a face with 1 Ge, edges with 3 Li, and corners with 3 Ge and 6 W. Through its 6 O, Ge shares a face with 1 Li, edges with 3 W, and corners with 9 Li. Through its 6 O, W shares a face with 1 Li, edges with 3 Ge, and corners with 9 Li.", "No moments survive from a start with parallel spins.", "The band gap is indirect, from a point near k = (0, 0, 0.86) to the zone-boundary point k = (0, 0, 1.5). At their nearest, the two edges' k-points lie 0.29 Å⁻¹ apart. The least direct gap lies at a point near k = (0, 0, 1.14). Here k is in the reciprocal axes of the conventional cell."]}, "run_times": {"relaxation_and_ground_state": ["The learned potential PET-MAD, first guess at the structure, which DFT may not use (10 atoms): 19 s on 4 vCPUs (Intel Xeon).", "r²SCAN single point, 3 runs (10 atoms): from 6 s (4×4×4 k-mesh) to 16 s (432 k-points) on 4 vCPUs (Intel Xeon), summing to 36 s.", "r²SCAN relaxation (10 atoms, 98 k-points, 7 steps): 12 s on 4 vCPUs (Intel Xeon).", "r²SCAN single point with band energies, 2 runs (10 atoms, 98 k-points): 10 s (bands at 18 k-points) and 14 s (bands at 91 k-points) on 4 vCPUs (Intel Xeon).", "r²SCAN+SOC single point with band energies (10 atoms, 4×4×4 k-mesh, bands at 11 k-points): 14 s on 4 vCPUs (Intel Xeon).", "Together these used 7.0 vCPU-minutes."]}}